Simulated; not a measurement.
{"formula": "Tl2MoO4", "space_group": "C2", "property": "phonon spectrum", "method": {"name": "harmonic phonons by finite displacements in r²SCAN", "program": "The DFT code for the forces and phonopy 4.13 for the dynamical matrices, with our own scripts for the force constants, their interpolation and the sums", "known_error": "In our tests of r²SCAN on insulators without moments, the highest optical frequency at Γ, without any longitudinal shift, was typically 1.3% from the measured one (91 crystals) and the entropy at 298 K 1.2% (62), with nine in ten within about 6 and 4%, but one soft polar mode was 30% too low. Those tests had phonopy's usual interpolation, and not this one, which hasn't been tested against measurement. It's least sure for the softest sound waves, which it can make too stiff or too soft, and so for the displacements, above all in layers, chains or molecules."}, "notes": ["The force constants are from frozen waves at 6 distinct wavevectors, on a superlattice that is at least 12 Å across. One further wave was calculated apart, and the interpolation doesn't use it.", "The LO–TO splitting is from Born charges and ε∞ found by perturbation theory with r²SCAN.", "The optical frequencies at Γ are without the shift of the longitudinal modes.", "The sums over the modes are given whether or not the crystal survives to each temperature, and leave out anharmonicity and thermal expansion.", "An instability between the calculated wavevectors could be missed, as could a weak one to a uniform strain.", "The Debye temperature is that of a Debye spectrum with the same mean frequency, and can lie far from the usual one, which rests on the sound waves.", "Wavevectors q are in the reciprocal axes of the conventional cell.", "The vibrations are calculated without spin–orbit coupling, which can shift them with such heavy atoms.", "The remaining notes are on the crystal's structure and ground state.", "In a wide-gap oxide of Ti, V, Nb, Ta, Mo or W, the gap in r²SCAN is typically 0 to 15% below the measured edge of absorption, by our tests.", "With spin–orbit coupling a gap in r²SCAN is usually too narrow, so it needn't be nearer the real one than the gap without."], "structure": {"cell": {"a": 10.454, "b": 6.498, "c": 8.046, "beta": 91.41}, "sites": [["Tl", "2a", 0, 0, 0], ["Tl", "2b", 0, 0.0422, 0.5], ["Tl", "4c", 0.164, 0.4974, 0.8183], ["Mo", "4c", 0.1609, 0.5194, 0.3075], ["O", "4c", 0.0506, 0.7259, 0.3024], ["O", "4c", 0.0841, 0.3151, 0.1973], ["O", "4c", 0.1981, 0.4369, 0.5125], ["O", "4c", 0.1973, 0.0928, 0.7943]], "relaxed_in": "r²SCAN", "starting_structure": "a calculated one from the Materials Project"}, "values": {"has_imaginary_modes": false, "highest_frequency_cm-1": 905, "optical_frequencies_at_gamma_cm-1": [19, 29, 34, 34, 34, 47, 51, 53, 60, 67, 70, 74, 75, 80, 86, 89, 90, 107, 117, 120, 132, 280, 287, 294, 295, 304, 310, 319, 321, 327, 337, 774, 785, 796, 797, 813, 815, 896, 897], "highest_longitudinal_frequency_at_gamma_cm-1": 903, "frequencies_at_zone_boundary_cm-1": {"q = (1/2, 1/2, 0)": [16, 22, 26, 29, 31, 34, 38, 40, 40, 49, 51, 58, 63, 70, 76, 83, 87, 89, 97, 99, 111, 115, 123, 133, 286, 287, 296, 305, 309, 315, 316, 327, 332, 345, 778, 785, 799, 805, 813, 855, 896, 897], "q = (1, 0, 0)": [20, 21, 27, 29, 32, 32, 35, 36, 48, 50, 53, 55, 67, 75, 83, 85, 88, 91, 96, 99, 109, 119, 122, 132, 281, 291, 300, 301, 302, 319, 321, 323, 325, 343, 785, 787, 797, 806, 817, 850, 895, 897], "q = (0, 0, 1/2)": [21, 21, 23, 25, 32, 36, 38, 42, 43, 50, 55, 58, 66, 69, 74, 78, 82, 88, 105, 113, 120, 123, 129, 134, 281, 287, 293, 298, 301, 306, 315, 318, 330, 334, 778, 785, 793, 797, 822, 877, 896, 905], "q = (1/2, 1/2, 1/2)": [22, 24, 29, 32, 33, 35, 39, 41, 44, 46, 55, 59, 71, 74, 79, 81, 84, 91, 91, 104, 111, 128, 133, 138, 282, 288, 297, 298, 305, 312, 319, 323, 325, 338, 780, 790, 797, 812, 826, 842, 897, 898], "q = (1, 0, 1/2)": [26, 29, 31, 32, 35, 38, 38, 41, 43, 48, 51, 54, 69, 77, 81, 84, 89, 93, 94, 108, 122, 123, 130, 140, 278, 292, 293, 298, 302, 312, 317, 324, 326, 334, 785, 789, 807, 810, 823, 839, 896, 898]}, "dispersion_cm-1": {"(ζ, 0, 0)": {"ζ = 0": [0, 0, 0, 19, 29, 34, 34, 35, 47, 51, 53, 61, 70, 70, 75, 80, 86, 89, 90, 107, 117, 120, 121, 133, 280, 287, 294, 295, 304, 311, 320, 321, 328, 337, 785, 794, 797, 811, 815, 858, 896, 897], "ζ = 1/2*": [13, 17, 22, 28, 31, 33, 35, 40, 45, 47, 52, 60, 73, 78, 78, 84, 87, 90, 91, 106, 113, 116, 125, 127, 280, 290, 296, 301, 305, 313, 318, 321, 326, 340, 783, 792, 799, 807, 816, 854, 896, 897], "ζ = 1": [20, 21, 27, 29, 32, 32, 35, 36, 48, 50, 53, 55, 67, 75, 83, 85, 88, 91, 96, 99, 109, 119, 122, 132, 281, 291, 300, 301, 302, 319, 321, 323, 325, 343, 785, 787, 797, 806, 817, 850, 895, 897]}, "(0, ζ, 0)": {"ζ = 0": [0, 0, 0, 19, 31, 34, 34, 34, 47, 51, 53, 60, 67, 72, 74, 80, 85, 86, 90, 107, 110, 117, 130, 140, 282, 287, 295, 297, 306, 310, 319, 323, 327, 338, 774, 793, 796, 813, 815, 859, 896, 897], "ζ = 1/2*": [14, 21, 23, 26, 34, 35, 36, 42, 44, 46, 57, 60, 64, 72, 78, 86, 88, 88, 96, 100, 109, 114, 119, 133, 282, 291, 295, 307, 310, 313, 319, 324, 329, 345, 777, 789, 791, 808, 818, 851, 896, 897], "ζ = 1": [20, 21, 27, 29, 32, 32, 35, 36, 48, 50, 53, 55, 67, 75, 83, 85, 88, 91, 96, 99, 109, 119, 122, 132, 281, 291, 300, 301, 302, 319, 321, 323, 325, 343, 785, 787, 797, 806, 817, 850, 895, 897]}, "(0, 0, ζ)": {"ζ = 0": [0, 0, 0, 24, 29, 34, 34, 38, 47, 53, 53, 60, 67, 70, 75, 75, 82, 89, 90, 103, 117, 120, 133, 137, 280, 287, 294, 295, 304, 312, 320, 321, 333, 337, 774, 785, 797, 801, 815, 877, 896, 903], "ζ = 1/4*": [12, 12, 23, 27, 30, 32, 36, 39, 46, 52, 54, 61, 65, 70, 74, 78, 81, 88, 98, 108, 119, 121, 131, 135, 281, 287, 293, 297, 303, 310, 316, 320, 332, 336, 776, 785, 795, 799, 819, 877, 896, 904], "ζ = 1/2": [21, 21, 23, 25, 32, 36, 38, 42, 43, 50, 55, 58, 66, 69, 74, 78, 82, 88, 105, 113, 120, 123, 129, 134, 281, 287, 293, 298, 301, 306, 315, 318, 330, 334, 778, 785, 793, 797, 822, 877, 896, 905]}}, "density_of_states": {"bin_width_cm-1": 50, "percent_of_modes": [24, 22, 12, 0, 0, 8, 16, 0, 0, 0, 0, 0, 0, 0, 0, 7, 6, 6, 0]}, "mean_frequency_cm-1": 270, "mean_frequency_by_element_cm-1": {"Tl": 46, "Mo": 279, "O": 380}, "debye_temperature_of_the_mean_frequency_K": 518, "widest_gap_cm-1": 429, "branch_groups": [{"branches": 24, "range_cm-1": [0, 140], "kinetic_energy_percent": {"Tl": 50, "O": 35, "Mo": 15}}, {"branches": 10, "range_cm-1": [278, 345], "kinetic_energy_percent": {"O": 89, "Mo": 11}}, {"branches": 6, "range_cm-1": [774, 877], "kinetic_energy_percent": {"O": 78, "Mo": 22}}, {"branches": 2, "range_cm-1": [895, 905], "kinetic_energy_percent": {"O": 100}}], "zero_point_energy_meV_per_atom": 50.3, "vibrational_free_energy_meV_per_atom": {"50 K": 48, "100 K": 41, "200 K": 16, "298 K": -18, "600 K": -161, "1000 K": -406}, "vibrational_entropy_J_per_K_mol_atoms": {"50 K": 9.4, "100 K": 18.0, "200 K": 29.4, "298 K": 37.1, "600 K": 52.5, "1000 K": 64.8}, "isochoric_heat_capacity_J_per_K_mol_atoms": {"50 K": 10.4, "100 K": 14.4, "200 K": 18.3, "298 K": 20.5, "600 K": 23.3, "1000 K": 24.3}, "isochoric_specific_heat_at_298_K_J_per_g_K": 0.252, "mean_on_site_force_constant_N_per_m": {"Tl": 34, "Mo": 929, "O": 220}, "rms_displacement_along_one_axis_at_298_K_Å": {"Tl": 0.183, "Mo": 0.142, "O": 0.21}, "rms_displacement_along_one_axis_at_0_K_Å": {"Tl": 0.048, "Mo": 0.044, "O": 0.08}, "rms_displacement_by_axis_at_298_K_Å": {"Tl": {"a": 0.186, "b": 0.186, "c": 0.177}, "Mo": {"a": 0.141, "b": 0.146, "c": 0.139}, "O": {"a": 0.221, "b": 0.206, "c": 0.202}}}, "ground_state": {"method": "r²SCAN", "program": "dft", "energy_above_hull_meV_per_atom": 0, "magnetic_order": "none"}, "notes_on_the_results": {"notes": ["For the interpolation, each force constant, apart from the dipoles' part, which is summed by Ewald's method, is shared among its pair's periodic images, with weights that fall as the seventh power of their distance, and the shares are then adjusted to meet Born and Huang's conditions of rotational invariance and zero stress. That leaves the modes at the superlattice's own wavevectors as they were calculated.", "Calculated apart, the lowest mode is 14 cm⁻¹ at q = (2/5, 0, 1/5), where the interpolation gives 12.", "The zone's boundary is listed only where a wave doubles the cell. The softest mode there has 78% of its kinetic energy on Tl and 15% on O. O moves furthest.", "The dispersion's lines are in the reciprocal axes of the conventional cell, and run from Γ up to the wave that doubles the primitive cell. A point with * is interpolated, which is least sure for the lowest branches, and can make a real mode imaginary, or an imaginary one real. At ζ = 0 the longitudinal modes have their shift for that direction."]}, "run_times": {"this_property": ["r²SCAN single point, 46 runs (14 atoms): from 15 s to 30 s (both of those: 4×4×4 k-mesh) on 4 vCPUs (AMD EPYC), summing to 18 min.", "r²SCAN single point, 169 runs: from 11 s (28 atoms, 32 k-points) to 54 s (70 atoms, 12 k-points) on 16 vCPUs (AMD EPYC), summing to 54 min.", "r²SCAN DFPT permittivity and Born charges with their ground state (14 atoms, 36 k-points, further k-points of its own for the field's response): 13 s on 16 vCPUs (AMD EPYC).", "phonopy, phonon spectrum and thermal properties from given force constants (14 atoms): 4 s on 4 vCPUs (AMD EPYC).", "phonopy, phonon spectrum and thermal properties from given force constants (14 atoms): 26 s on 1 vCPU (Intel Xeon).", "phonopy, phonon density of states from given force constants (14 atoms): 8 s on 1 vCPU (Intel Xeon).", "phonopy, phonon dispersion from given force constants (14 atoms): 1 s on 1 vCPU (Intel Xeon).", "Together these used 16 vCPU-hours."]}}